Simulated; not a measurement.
{"formula": "RbSrPO4", "space_group": "Pnma", "property": "lattice thermal conductivity", "of": {"temperature_K": 300}, "method": {"name": "harmonic phonons by finite displacements in r²SCAN", "program": "Our DFT code for the forces and phonopy 4.13 for the interpolation, with our own scripts for the force constants and sums", "known_error": "In our tests of r²SCAN, 11 of 136 crystals with a measured structure had an imaginary mode, and in 7 crystals whose lowest mode was at 20i to 73i cm⁻¹, VASP's lay within 9 cm⁻¹ of it."}, "notes": ["The remaining notes are on the crystal's structure and ground state.", "The gap in r²SCAN is typically 20 to 30% too narrow, by our tests."], "caution": "Some of these results are doubtful; see the notes after them.", "structure": {"cell": {"a": 7.519, "b": 5.612, "c": 9.753}, "sites": [["Rb", "4c", 0.1499, 0.25, 0.0862], ["Sr", "4c", -0.0002, 0.25, 0.6947], ["P", "4c", 0.2233, 0.25, 0.4164], ["O", "4c", 0.0187, 0.25, 0.4238], ["O", "4c", 0.2989, 0.25, 0.5647], ["O", "8d", 0.2139, 0.5232, 0.8397]], "relaxed_in": "r²SCAN", "starting_structure": "a calculated one from the Materials Cloud three-dimensional crystals database, as copied in the data set Massive Atomic Diversity"}, "values": {"conductivity_W_per_m_K": null}, "ground_state": {"method": "r²SCAN", "program": "our DFT code", "energy_above_hull_meV_per_atom": 0, "magnetic_order": "none"}, "notes_on_the_results": {"notes": ["No conductivity was calculated, since the Boltzmann equation needs every phonon to be real.", "There are imaginary modes at 3 of the 8 wavevectors that were calculated. The lowest calculated mode is 53i cm⁻¹ at Γ. It has 68% of its kinetic energy on O and 22% on Sr, and moves the atoms mostly along b. O moves furthest. So the crystal would distort at 0 K, unless zero-point motion prevents it. Heat can make such a structure stable, which harmonic phonons can't show.", "The remaining notes are on the crystal's structure and ground state.", "Learned potentials relaxed some other structures of this formula and put them higher, and DFT didn't calculate them, so one may still be lower."]}, "run_times": {"this_property": ["Our DFT code, r²SCAN single point (28 atoms, 32 k-points): 21 s on 4 vCPUs (AMD EPYC).", "Our DFT code, r²SCAN single point, 109 runs: from 8 s (28 atoms, 32 k-points) to 34 s (56 atoms, 16 k-points) on 16 vCPUs, summing to 31 min.", "Our DFT code, r²SCAN DFPT permittivity and Born charges with their ground state (28 atoms, 24 k-points, further k-points of its own for the field's response): 22 s on 16 vCPUs (AMD EPYC).", "phonopy, phonon spectrum and thermal properties from given force constants (28 atoms): 7 s on 4 vCPUs (AMD EPYC).", "phonopy, phonon density of states from given force constants (28 atoms): 4 s on 4 vCPUs (AMD EPYC).", "Together these used 8.5 vCPU-hours."]}}